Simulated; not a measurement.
{"formula": "Li2MgZrO4", "space_group": "I-4m2", "property": "relaxed structure and formation energy", "method": {"name": "r²SCAN", "program": "dft", "known_error": "On oxides and halides in our tests, it missed measured formation enthalpies by 0.07 eV per atom and volumes by 1% on average. Its competing phases and elements may have used any of our builds. Put on one zero, their energies agreed within 0.13 meV per atom in nine of ten, but about one magnetic run in fifty ended in another state."}, "notes": ["A learned potential took the relaxation's first steps, and DFT finished it. No distortion of lower symmetry was looked for, except any that an order of spins or orbitals brings, so the crystal may be unstable against one.", "The hull is built from a list of measured and predicted phases of these elements, in the same method. Most of those were relaxed by a learned potential and then loosely by DFT, which in a few left the potential's cell as it was.", "In our tests the cohesive energies of 22 transition metals missed by 0.4 eV per atom on average, and a compound carries its elements' errors in proportion.", "A label such as Li1 counts that element's sites, in the structure's order.", "The formation energy is relative to bcc Li, hcp Mg, ω-Zr (lower in r²SCAN than its usual form) and O₂ molecules.", "Our list of phases has no other structure of this formula, so none was compared.", "The relaxed crystal is itself among the listed phases, one from the Materials Project.", "The gap in r²SCAN is typically 20 to 30% too narrow, by our tests."], "values": {"formation_energy_eV_per_atom": -2.946, "energy_above_hull_meV_per_atom": 15, "cohesive_energy_eV_per_atom": 5.69, "band_gap_eV": 3.68, "gap_is_direct": false, "least_direct_gap_eV": 3.87, "density_g_per_cm3": 4.05, "volume_Å3_per_atom": 9.91, "magnetic_order": "none", "dimensions_of_bonding": 3, "is_polar": false, "nearest_neighbours_Å": {"Zr–O": 2.07, "Li–O": 2.11, "Mg–O": 2.11}, "neighbours": {"Li1": "6 O (4 at 2.11 and 2 at 2.36 Å) [LiO₆ octahedron, uneven bonds, angles 85 to 95°]", "Li2": "6 O (4 at 2.11 and 2 at 2.41 Å) [LiO₆ octahedron, uneven bonds, angles 87 to 93°]", "Mg": "6 O (4 at 2.11 and 2 at 2.12 Å) [MgO₆ octahedron, angles 85 to 95°]", "Zr": "6 O (2 at 2.07 and 4 at 2.11 Å) [ZrO₆ octahedron, angles 87 to 93°]", "O1": "3 Li (2 at 2.11 and 1 at 2.36 Å), 2 Zr at 2.11 Å and 1 Mg at 2.12 Å", "O2": "1 Zr at 2.07 Å, 3 Li (2 at 2.11 and 1 at 2.41 Å) and 2 Mg at 2.11 Å"}, "shortest_distances_of_other_pairs_Å": {"Li–Mg": 2.98, "Li–Zr": 2.98, "Li–Li": 3.07, "Mg–Zr": 3.07}, "lowest_mixture_of_other_formulas": [{"formula": "Li2ZrO3", "space_group": "C2/c", "share_of_atoms": 0.75, "formation_energy_eV_per_atom": -2.957, "structure_is_from": "the Materials Project"}, {"formula": "MgO", "space_group": "Fm-3m", "share_of_atoms": 0.25, "formation_energy_eV_per_atom": -2.973, "structure_is_from": "the Materials Project"}], "energy_above_that_mixture_meV_per_atom": 15}, "structure": {"cell": {"a": 4.209, "c": 8.955}, "sites": [["Li", "2a", 0, 0, 0], ["Li", "2c", 0, 0.5, 0.25], ["Mg", "2b", 0, 0, 0.5], ["Zr", "2d", 0, 0.5, 0.75], ["O", "4e", 0, 0, 0.2637], ["O", "4f", 0, 0.5, 0.5186]], "relaxed_in": "r²SCAN", "before_relaxation": {"source": "a calculated one from the Materials Project", "space_group": "I-4m2", "cell": {"a": 4.262, "c": 9.043}, "sites": [["Li", "2a", 0, 0, 0], ["Li", "2c", 0, 0.5, 0.25], ["Mg", "2b", 0, 0, 0.5], ["Zr", "2d", 0, 0.5, 0.75], ["O", "4e", 0, 0, 0.2631], ["O", "4f", 0, 0.5, 0.5177]]}}, "notes_on_the_results": {"notes": ["Through its 6 O, Li1 shares edges with 4 Li, 4 Mg and 4 Zr, and corners with 4 Li (Li–O–Li 171°) and 2 Mg. Through its 6 O, Li2 shares edges with 4 Li, 4 Mg and 4 Zr, and corners with 4 Li (Li–O–Li 173°) and 2 Zr. Through its 6 O, Mg shares edges with 8 Li and 4 Zr, and corners with 2 Li and 4 Mg (Mg–O–Mg 171°). Through its 6 O, Zr shares edges with 8 Li and 4 Mg, and corners with 2 Li and 4 Zr (Zr–O–Zr 173°).", "No moments survive from a start with parallel spins.", "The band gap is indirect, from the zone-boundary point k = (0.5, 0.5, 0.5) to Γ. The least direct gap lies at Γ. Here k is in the reciprocal axes of the conventional cell."]}, "run_times": {"relaxation_and_ground_state": ["r²SCAN single point, 2 runs (8 atoms): 5 s (128 k-points, spin-polarised) and 10 s (600 k-points) on 4 vCPUs (Intel Xeon).", "r²SCAN relaxation (8 atoms, 128 k-points, 5 steps): 5 s on 4 vCPUs (Intel Xeon 6975P-C).", "r²SCAN single point with band energies, 2 runs (8 atoms, 128 k-points): 7 s (bands at 71 k-points) and 8 s (bands at 13 k-points) on 4 vCPUs (Intel Xeon).", "Together these used 2.3 vCPU-minutes."]}}